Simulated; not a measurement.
{"formula": "Cs3Bi(AsO4)2", "space_group": "P-3m1", "property": "orbital make-up of the electronic states", "method": {"name": "r²SCAN, with Löwdin's projections of the states", "program": "our DFT code", "known_error": "In our tests on 61 crystals, our DFT code and VASP agreed within 0.05 eV on a centre and 1 point on a share nine times in ten, but another choice of orbitals often changes a share by 10 to 60% of itself, and typically moves a centre by 0.1 eV, or by 0.3 for an early metal's d and 0.7 for a metal's p."}, "notes": ["Our DFT code projects the states on free atoms' orbitals, made orthogonal by Löwdin's method, and our own script averages over energy, so counts and shares are approximate.", "A shell's centre is the mean energy of the middle 80% of its filled states, over all its element's atoms, and its marks are the means around their 10% and 90% points. Its count includes its share of the bonds, so a formally empty shell has one too.", "What a shell has below the lowest energy that is counted, as in the 2s bands of N, O and F, is left out, so its count can be short.", "Energies are from the valence-band top, and states are counted down to −12 eV, or −17 for Cs 5p, Bi 6s and As 4s. A shell may have gaps between its marks, so its centre is a mean and needn't be a level. Weight in a distant band can pull a mark far out, and the centre too.", "The shares of the highest filled and the lowest empty state are means over any states that are degenerate with them. Those within 0.3 eV can differ, since a flatter band nearby can outweigh that state.", "The rest of the states lies in shells that aren't named, such as most elements' outer s, or in no orbital, as between the atoms. Most metals' empty p shells aren't projected on, so their neighbours' counts and shares take in part of that weight.", "The empty d shell of Cs isn't projected on, so the other atoms' shares take in part of that weight.", "These states are calculated without spin–orbit coupling, which would split Bi 6p and Cs 5p.", "The remaining notes are on the crystal's structure and ground state.", "With spin–orbit coupling a gap in r²SCAN is usually too narrow, so it needn't be nearer the real one than the gap without."], "structure": {"cell": {"a": 6.071, "c": 8.631}, "sites": [["Cs", "1a", 0, 0, 0], ["Cs", "2d", "1/3", "2/3", 0.249], ["Bi", "1b", 0, 0, 0.5], ["As", "2d", "1/3", "2/3", 0.7238], ["O", "2d", "1/3", "2/3", 0.9165], ["O", "6i", 0.1801, 0.8199, 0.6586]], "relaxed_in": "r²SCAN", "starting_structure": "a calculated one from the Alexandria database"}, "values": {"filled_shells": {"Cs 5p": {"electrons_per_atom": 5.9, "centre_eV": -6.7, "lower_mark_eV": -7.2, "upper_mark_eV": -5.6}, "Bi 6s": {"electrons_per_atom": 1.8, "centre_eV": -7.74, "lower_mark_eV": -10.6, "upper_mark_eV": -0.7}, "Bi 6p": {"electrons_per_atom": 1.2, "centre_eV": -4.7, "lower_mark_eV": -8.0, "upper_mark_eV": -1.6}, "As 4s": {"electrons_per_atom": 0.5, "centre_eV": -8.08, "lower_mark_eV": -9.7, "upper_mark_eV": -5.5}, "As 4p": {"electrons_per_atom": 1.2, "centre_eV": -4.36, "lower_mark_eV": -6.5, "upper_mark_eV": -2.2}, "O 2p": {"electrons_per_atom": 5.1, "centre_eV": -2.05, "lower_mark_eV": -5.9, "upper_mark_eV": -0.5}}, "shares_within_0.3_eV_of_the_valence_band_top_percent": {"O 2p": 86, "Bi 6s": 10, "the rest": 3}, "shares_within_0.3_eV_of_the_conduction_band_bottom_percent": {"Bi 6p": 46, "As 4s": 16, "O 2p": 10, "As 4p": 4, "the rest": 25}, "shares_of_the_highest_filled_state_percent": {"O 2p": 86, "Bi 6s": 10, "the rest": 3}, "shares_of_the_lowest_empty_state_percent": {"Bi 6p": 46, "As 4s": 15, "O 2p": 7, "As 4p": 4, "the rest": 28}}, "ground_state": {"method": "r²SCAN", "program": "our DFT code", "energy_above_hull_meV_per_atom": 0, "magnetic_order": "none"}, "notes_on_the_results": {"notes": ["The highest energy at which Cs 5p holds most of the states is −6.03 eV, with no empty range between that and the next filled states.", "The remaining notes are on the crystal's structure and ground state.", "Without spin–orbit coupling, a wide gap in r²SCAN of an oxide of Bi is typically within about 10% of the measured edge of absorption."]}, "run_times": {"this_property": ["Our DFT code, r²SCAN single point with density of states (14 atoms, 75 k-points, 847-point k-mesh for the density of states): 19 s on 16 vCPUs (Intel Xeon)."]}}